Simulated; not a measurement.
{"formula": "C14H12CoN8", "space_group": "P-1", "property": "orbital make-up of the electronic states", "method": {"name": "r²SCAN+rVV10, with Löwdin's projections of the states", "program": "our DFT code", "known_error": "In our tests on 61 crystals, our DFT code and VASP agreed within 0.05 eV on a centre and 1 point on a share nine times in ten, but another choice of orbitals often changes a share by 10 to 60% of itself, and typically moves a centre by 0.1 eV, or by 0.3 for an early metal's d and 0.7 for a metal's p."}, "notes": ["Our DFT code projects the states on free atoms' orbitals, made orthogonal by Löwdin's method, and our own script averages over energy, so counts and shares are approximate.", "A shell's centre is the mean energy of the middle 80% of its filled states, over all its element's atoms, and its marks are the means around their 10% and 90% points. Its count includes its share of the bonds, so a formally empty shell has one too.", "Energies are from the valence-band top, and states are counted down to −12 eV. A shell may have gaps between its marks, so its centre is a mean and needn't be a level. Weight in a distant band can pull a mark far out, and the centre too.", "The shares of the highest filled and the lowest empty state are means over any states that are degenerate with them. Those within 0.3 eV can differ, since a flatter band nearby can outweigh that state.", "The rest of the states lies in shells that aren't named, such as most elements' outer s, or in no orbital, as between the atoms. Most metals' empty p shells aren't projected on, so their neighbours' counts and shares take in part of that weight.", "The remaining notes are on the crystal's structure and ground state.", "r²SCAN makes azides too stable beside N₂. So an azide can seem stable though the real one would release energy by giving off N₂.", "Without a U, the gap in r²SCAN+rVV10 of a compound with moments on an open d shell can be several times too narrow.", "r²SCAN+rVV10 can choose the wrong magnetic order, or give one to a crystal that really has none."], "caution": "Some of these results are doubtful; see the notes after them.", "values": {"filled_shells": {"Co 3d": {"electrons_per_atom": 7.3, "centre_eV": -2.07, "lower_mark_eV": -5.1, "upper_mark_eV": -0.2}, "C 2p": {"electrons_per_atom": 2.7, "centre_eV": -5.79, "lower_mark_eV": -9.8, "upper_mark_eV": -2.3}, "N 2p": {"electrons_per_atom": 3.3, "centre_eV": -5.29, "lower_mark_eV": -8.8, "upper_mark_eV": -1.1}, "H 1s": {"electrons_per_atom": 0.7, "centre_eV": -6.29, "lower_mark_eV": -10.2, "upper_mark_eV": -4.2}}, "shares_within_0.3_eV_of_the_valence_band_top_percent": {"Co 3d": 56, "N 2p": 37, "C 2p": 4, "the rest": 3}, "shares_within_0.3_eV_of_the_conduction_band_bottom_percent": {"Co 3d": 64, "C 2p": 16, "N 2p": 15, "H 1s": 1, "the rest": 3}, "shares_of_the_highest_filled_state_percent": {"Co 3d": 68, "N 2p": 25, "C 2p": 5, "the rest": 2}, "shares_of_the_lowest_empty_state_percent": {"Co 3d": 63, "C 2p": 19, "N 2p": 13, "H 1s": 1, "the rest": 3}, "other_spins_edge_below_the_valence_band_top_eV": 0.08, "other_spins_edge_above_the_conduction_band_bottom_eV": 0.47, "top_and_bottom_have_opposite_spins": false}, "structure": {"cell": {"a": 9.368, "b": 9.346, "c": 9.542, "alpha": 60.45, "beta": 67.83, "gamma": 75.65}, "sites": [["Co", "2i", 0.1088, 0.3297, 0.075], ["C", "2i", 0.1197, 0.4058, 0.376], ["C", "2i", 0.1493, 0.1728, 0.8078], ["C", "2i", 0.2755, 0.3653, 0.2765], ["C", "2i", 0.2826, 0.8037, 0.1215], ["C", "2i", 0.2898, 0.7573, 0.0041], ["C", "2i", 0.3006, 0.1815, 0.82], ["C", "2i", 0.4073, 0.3664, 0.3124], ["C", "2i", 0.4202, 0.8098, 0.1483], ["C", "2i", 0.4214, 0.8652, 0.2607], ["C", "2i", 0.4281, 0.2868, 0.0663], ["C", "2i", 0.4345, 0.7137, 0.9057], ["C", "2i", 0.4355, 0.2376, 0.944], ["C", "2i", 0.4399, 0.1305, 0.7242], ["C", "2i", 0.4487, 0.6723, 0.778], ["N", "2i", 0.0281, 0.1093, 0.224], ["N", "2i", 0.098, 0.9234, 0.677], ["N", "2i", 0.0933, 0.5344, 0.851], ["N", "2i", 0.177, 0.5528, 0.7121], ["N", "2i", 0.2179, 0.9634, 0.5797], ["N", "2i", 0.2565, 0.5663, 0.5814], ["N", "2i", 0.286, 0.328, 0.1544], ["N", "2i", 0.2994, 0.234, 0.9273], ["H", "2i", 0.0619, 0.5116, 0.2927], ["H", "2i", 0.0653, 0.2698, 0.8287], ["H", "2i", 0.0474, 0.3021, 0.4416], ["H", "2i", 0.1299, 0.4364, 0.4678], ["H", "2i", 0.1022, 0.055, 0.9058], ["H", "2i", 0.1633, 0.1796, 0.6862], ["H", "2i", 0.1733, 0.8424, 0.1932], ["H", "2i", 0.186, 0.7552, 0.9801], ["H", "2i", 0.3139, 0.9053, 0.3333], ["H", "2i", 0.3462, 0.6739, 0.7508], ["H", "2i", 0.3931, 0.3998, 0.411], ["H", "2i", 0.4351, 0.0867, 0.64]], "relaxed_in": "r²SCAN+rVV10", "starting_structure": "a measured one from the Crystallography Open Database"}, "ground_state": {"method": "r²SCAN+rVV10", "program": "our DFT code", "energy_above_hull_meV_per_atom": 241, "magnetic_order": "ferromagnetic", "kind_of_order_is_decided_in_this_method": false}, "notes_on_the_results": {"notes": ["What a shell has below the lowest energy that is counted, as in the 2s bands of N, O and F, is left out, so its count can be short. That limit may run through a band here, so the marks and centres of H 1s may depend on it.", "The remaining notes are on the crystal's structure and ground state.", "Its volume ends 6% smaller than in the measured structure from which it began. The calculation leaves out thermal and zero-point expansion.", "The magnetic order is undecided, since the lowest states are too close to rank with confidence."]}, "run_times": {"this_property": ["Our DFT code, r²SCAN+rVV10 single point with density of states (70 atoms, 48 k-points, 392-point k-mesh for the density of states, spin-polarised): 6.2 min on 16 vCPUs (AMD EPYC)."]}}